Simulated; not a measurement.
{"formula": "Cs2Se2", "space_group": "Pbam", "property": "orbital make-up of the electronic states", "method": {"name": "r²SCAN+rVV10, with Löwdin's projections of the states", "program": "our DFT code", "known_error": "In our tests on 61 crystals, our DFT code and VASP agreed within 0.05 eV on a centre and 1 point on a share nine times in ten, but another choice of orbitals often changes a share by 10 to 60% of itself, and typically moves a centre by 0.1 eV, or by 0.3 for an early metal's d and 0.7 for a metal's p."}, "notes": ["Our DFT code projects the states on free atoms' orbitals, made orthogonal by Löwdin's method, and our own script averages over energy, so counts and shares are approximate.", "A shell's centre is the mean energy of the middle 80% of its filled states, over all its element's atoms, and its marks are the means around their 10% and 90% points. Its count includes its share of the bonds, so a formally empty shell has one too.", "Energies are from the valence-band top, and states are counted down to −17 eV. A shell may have gaps between its marks, so its centre is a mean and needn't be a level. Weight in a distant band can pull a mark far out, and the centre too.", "The shares of the highest filled and the lowest empty state are means over any states that are degenerate with them. Those within 0.3 eV can differ, since a flatter band nearby can outweigh that state.", "The rest of the states lies in shells that aren't named, such as most elements' outer s, or in no orbital, as between the atoms. At the lowest empty state it is so large that the named shells are a poor description. Most metals' empty p shells aren't projected on, so their neighbours' counts and shares take in part of that weight.", "The empty d shell of Cs isn't projected on, so the other atoms' shares take in part of that weight.", "These states are calculated without spin–orbit coupling, which would split Cs 5p and Se 4p.", "The remaining notes are on the crystal's structure and ground state.", "The gap in r²SCAN+rVV10 is typically 20 to 30% too narrow, by our tests."], "caution": "The crystal's structure or ground state is in some doubt; see the notes after the results.", "values": {"filled_shells": {"Cs 5p": {"electrons_per_atom": 6.0, "centre_eV": -8.78, "lower_mark_eV": -9.5, "upper_mark_eV": -8.2}, "Se 4p": {"electrons_per_atom": 4.8, "centre_eV": -1.91, "lower_mark_eV": -4.4, "upper_mark_eV": -0.4}}, "shares_within_0.3_eV_of_the_valence_band_top_percent": {"Se 4p": 96, "the rest": 4}, "shares_within_0.3_eV_of_the_conduction_band_bottom_percent": {"Se 4p": 68, "the rest": 32}, "shares_of_the_highest_filled_state_percent": {"Se 4p": 99, "the rest": 1}, "shares_of_the_lowest_empty_state_percent": {"Se 4p": 59, "the rest": 41}}, "structure": {"cell": {"a": 5.838, "b": 10.995, "c": 4.616}, "sites": [["Cs", "4g", 0.1679, 0.1401, 0], ["Se", "4h", 0.1262, 0.4131, 0.5]], "relaxed_in": "r²SCAN+rVV10", "starting_structure": "a calculated one from the Alexandria database"}, "ground_state": {"method": "r²SCAN+rVV10", "program": "our DFT code", "energy_above_hull_meV_per_atom": 0, "magnetic_order": "none"}, "notes_on_the_results": {"notes": ["The highest energy at which Cs 5p holds most of the states is −8.08 eV, and the next band begins 4.30 eV above that.", "The remaining notes are on the crystal's structure and ground state.", "Only estimates put some other structures of this formula higher, so one may still be lower. They rest partly on stored DFT results in our DFT code's r²SCAN, shifted by a fit to the scale of our DFT code's r²SCAN+rVV10, and partly on a structure that a learned potential relaxed, and DFT didn't."]}, "run_times": {"this_property": ["Our DFT code, r²SCAN+rVV10 single point with density of states (8 atoms, 90 k-points, 600-point k-mesh for the density of states): 29 s on 16 vCPUs (Intel Xeon)."]}}